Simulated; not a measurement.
{"material": "amorphous Si₀.₈P₀.₂O₂.₁ on monolayer MoSe₂", "family": "amorphous insulators on monolayer channels", "design": {"channel": "MoSe2", "host": "Si", "guest": "P", "share": 0.2, "nitrogen": 0}, "what": "one periodic stack of amorphous Si₀.₈P₀.₂O₂.₁ and monolayer MoSe₂, with two interfaces", "formula": "Mo12H8O88P8Se24Si32", "method": "A stack is periodic, with one perfect trigonal prismatic sheet of 12 formula units between the two faces of a film of the insulator. The film was melted and quenched alone by the learned potential PET-MAD, with every mass set to 25 u, and four hydrogens on each face, which extra anions balance (two H₂O in an oxide). Restraints kept it within 21 Å, the anions apart, and each hydrogen on an anion near its face. That potential, with D3's dispersion, laid the sheet on the film and set the stack's height. Then r²SCAN+rVV10 relaxed its atoms for up to about eight steps at Γ, and r²SCAN at one other k-point lined up the sheet and the film's middle by the potentials at their atoms. The insulator's edges are medians over 6 cells of the glass alone, which PET-MAD quenched and r²SCAN relaxed. They are from PBE0 with 1/ε∞ of exact exchange, in one snapshot of PET-MAD's zero-point and 300 K vibrations. The sheet is cut from the 2H crystal, as r²SCAN+rVV10 relaxes that. Its edges are the free sheet's in HSE06, each moved as spin–orbit coupling moves r²SCAN's. The code is our DFT code, but for the crystal, the spin–orbit shifts and the glass's ε∞, which are VASP's.", "check_against_measurements": {"summary": "This method failed its check, against 20 barriers for holes by photoemission on MoS₂ and WS₂ of one or more layers. A change of insulator was 1.31 eV off (root mean square), where 0.5 was allowed and predicting no change gives 1.28. The values were 1.0 eV off, and the worst, one each of TiO₂ and ZnO, 2.5 eV. Three changes of channel on silica were 0.95 eV off, against 0.57. Six conduction edges by internal photoemission were from 0.4 eV too low to 1.4 eV too high. These figures are from before hydrogen was tethered to the anions in the melt. The channel's gap, which the barrier for electrons subtracts, is unchecked, as are the density, the permittivity and the bonds.", "properties": {}}, "caveats": ["The barriers rest on the dipoles of the film's faces, which the potential and the assumed amount of hydrogen set, and the standard errors leave that out. The potential feels no long-range field, and nothing keeps a film unpolarised. So a stack's barriers are for the film's middle, between faces whose own can differ by 2 eV. An insulator that is grown on a sheet may meet it quite differently, and its screening of the sheet's gap isn't included.", "A stack has a gap if r²SCAN gives it over 0.3 eV at its one k-point. The others are averaged in, and the mean is unsound if they are the majority.", "By our own rule, a cell is partly crystallised if its cations' strongest Bragg peak is over half a perfect crystal's. Glassy ones have 0.15 to 0.4 of it, and some lie between.", "The hybrid's gaps of these glasses can miss those of real films by about 2 eV either way. Silica's is 9.9 eV against a measured 8.9 (Afanas'ev and Stesmans, 2000).", "The quick quench leaves defects in some films, such as molecules of water, or silicon with under four anions."], "this_stack": {"electron_barrier_ev": 2.826, "hole_barrier_ev": 4.603, "r2scan_gap_at_one_k_point_ev": 1.972}, "mean_of_all_stacks": {"electron_barrier_ev": 2.487, "hole_barrier_ev": 4.941, "percent_with_a_gap": 81.25}, "partly_crystallised": false, "strongest_bragg_peak_of_the_cations": 0.215, "closest_pair_across_without_hydrogen": {"atoms": "Se–O", "angstrom": 3.1}, "hydrogens_on_no_anion": 0, "oxygens_with_two_or_more_hydrogens": 2, "silicons_with_under_four_anions": 0, "quench_ps": 13.8, "structure_from_learned_potential": {"lattice_angstrom": [[11.46, 0.0, 0.0], [-5.73, 9.924, 0.0], [0.0, 0.0, 28.373]], "sites_fractional": [["Mo", 0.1678, 0.6661, 0.0575], ["Se", 0.8346, 0.333, 0.9987], ["Se", 0.8359, 0.3327, 0.1143], ["Mo", 0.3346, 0.0009, 0.058], ["Se", 0.0013, 0.667, 0.9993], ["Se", 0.0008, 0.6657, 0.116], ["Mo", 0.1681, 0.1663, 0.0576], ["Se", 0.8348, 0.8326, 0.9995], ["Se", 0.8346, 0.8336, 0.116], ["Mo", 0.3349, 0.4992, 0.0575], ["Se", 0.0017, 0.1652, 0.9988], ["Se", 0.001, 0.1666, 0.1155], ["Mo", 0.5014, 0.8324, 0.0575], ["Se", 0.1687, 0.5001, 0.999], ["Se", 0.1672, 0.4986, 0.1156], ["Mo", 0.501, 0.3329, 0.0577], ["Se", 0.168, 0.9996, 0.9995], ["Se", 0.1677, 0.0002, 0.1161], ["Mo", 0.668, 0.6661, 0.0579], ["Se", 0.3347, 0.3327, 0.9991], ["Se", 0.3345, 0.3328, 0.1159], ["Mo", 0.8349, 0.9995, 0.0575], ["Se", 0.5017, 0.6659, 0.9992], ["Se", 0.501, 0.666, 0.116], ["Mo", 0.6676, 0.1664, 0.057], ["Se", 0.3354, 0.8347, 1.0], ["Se", 0.3346, 0.833, 0.1158], ["Mo", 0.8346, 0.4997, 0.0573], ["Se", 0.5002, 0.1663, 0.9992], ["Se", 0.5026, 0.1674, 0.116], ["Mo", 0.0014, 0.8333, 0.0579], ["Se", 0.6674, 0.4995, 0.9994], ["Se", 0.6683, 0.4992, 0.116], ["Mo", 0.0018, 0.3323, 0.0568], ["Se", 0.6679, 0.999, 0.9989], ["Se", 0.6675, 0.0002, 0.1151], ["O", 0.4797, 0.573, 0.2443], ["O", 0.1346, 0.9333, 0.5469], ["O", 0.5577, 0.5734, 0.649], ["Si", 0.7271, 0.8852, 0.6717], ["O", 0.2929, 0.7093, 0.6889], ["Si", 0.4323, 0.381, 0.7676], ["O", 0.2133, 0.8068, 0.6193], ["O", 0.6016, 0.3337, 0.4666], ["O", 0.7168, 0.1981, 0.2136], ["P", 0.2134, 0.6861, 0.8943], ["O", 0.1301, 0.7823, 0.4759], ["O", 0.9823, 0.3178, 0.7056], ["O", 0.4983, 0.0335, 0.5439], ["O", 0.5862, 0.1556, 0.6683], ["O", 0.9338, 0.7683, 0.6964], ["O", 0.7055, 0.5753, 0.7274], ["Si", 0.748, 0.2824, 0.2634], ["O", 0.0159, 0.5173, 0.4815], ["Si", 0.4484, 0.2978, 0.4806], ["Si", 0.0547, 0.8527, 0.5013], ["P", 0.624, 0.0198, 0.5322], ["Si", 0.4067, 0.5265, 0.5245], ["P", 0.2342, 0.4702, 0.3424], ["O", 0.8396, 0.5969, 0.3338], ["Si", 0.6244, 0.6633, 0.6023], ["O", 0.2789, 0.2591, 0.7581], ["O", 0.2781, 0.4455, 0.5593], ["Si", 0.5532, 0.0081, 0.6818], ["O", 0.9864, 0.7481, 0.6006], ["O", 0.0988, 0.9668, 0.6442], ["Si", 0.0504, 0.9594, 0.4066], ["Si", 0.6326, 0.7066, 0.3808], ["O", 0.1663, 0.4379, 0.6414], ["O", 0.8026, 0.313, 0.6235], ["O", 0.2044, 0.8396, 0.74], ["P", 0.8023, 0.1722, 0.4497], ["O", 0.2771, 0.4771, 0.3959], ["O", 0.7382, 0.6232, 0.5843], ["O", 0.2476, 0.5953, 0.3242], ["O", 0.3558, 0.5893, 0.4838], ["O", 0.357, 0.2488, 0.4327], ["Si", 0.0653, 0.2919, 0.6635], ["O", 0.2287, 0.6622, 0.4257], ["O", 0.2694, 0.1561, 0.8609], ["P", 0.9936, 0.9107, 0.6861], ["O", 0.3139, 0.0943, 0.708], ["O", 0.984, 0.0478, 0.3905], ["O", 0.2291, 0.6373, 0.7771], ["O", 0.8515, 0.1154, 0.3346], ["O", 0.0303, 0.9408, 0.4629], ["O", 0.9715, 0.8208, 0.3764], ["Si", 0.1639, 0.912, 0.6027], ["O", 0.7395, 0.6584, 0.4041], ["Si", 0.0871, 0.6454, 0.4463], ["O", 0.4818, 0.1213, 0.4114], ["O", 0.03, 0.2079, 0.2632], ["O", 0.0709, 0.0098, 0.7287], ["O", 0.6893, 0.8189, 0.619], ["Si", 0.9665, 0.2466, 0.3065], ["O", 0.9577, 0.2054, 0.6216], ["O", 0.5431, 0.3356, 0.7534], ["O", 0.6305, 0.3608, 0.3742], ["O", 0.2189, 0.4425, 0.8245], ["O", 0.4516, 0.4288, 0.5005], ["O", 0.885, 0.3233, 0.2901], ["O", 0.5649, 0.2603, 0.5877], ["Si", 0.8518, 0.2291, 0.5917], ["O", 0.3483, 0.7017, 0.8911], ["Si", 0.3353, 0.9934, 0.7442], ["O", 0.4434, 0.417, 0.8233], ["O", 0.5674, 0.6229, 0.3336], ["O", 0.3589, 0.0403, 0.7979], ["Si", 0.5931, 0.6069, 0.7053], ["O", 0.9014, 0.7352, 0.5182], ["Si", 0.9805, 0.4776, 0.5358], ["Si", 0.6522, 0.2841, 0.6349], ["O", 0.0407, 0.5764, 0.7152], ["Si", 0.8333, 0.0155, 0.3774], ["O", 0.5403, 0.4112, 0.2907], ["Si", 0.9524, 0.4234, 0.734], ["Si", 0.4783, 0.5103, 0.2955], ["O", 0.8906, 0.9599, 0.674], ["O", 0.7497, 0.352, 0.213], ["Si", 0.1899, 0.6954, 0.7295], ["Si", 0.2094, 0.1517, 0.716], ["O", 0.816, 0.0184, 0.2143], ["Si", 0.6813, 0.4243, 0.7229], ["O", 0.1557, 0.2251, 0.679], ["Si", 0.345, 0.6146, 0.4286], ["O", 0.9528, 0.6198, 0.4137], ["O", 0.6202, 0.2356, 0.2966], ["O", 0.2058, 0.0152, 0.3932], ["O", 0.531, 0.6304, 0.5569], ["O", 0.596, 0.8865, 0.5188], ["O", 0.3233, 0.4218, 0.3155], ["O", 0.3198, 0.0506, 0.6014], ["Si", 0.223, 0.5204, 0.5932], ["P", 0.8791, 0.6621, 0.5667], ["O", 0.9115, 0.3186, 0.5447], ["O", 0.4566, 0.5088, 0.7345], ["P", 0.8716, 0.6653, 0.3792], ["O", 0.344, 0.6703, 0.6043], ["Si", 0.6207, 0.268, 0.4189], ["Si", 0.5471, 0.3043, 0.3253], ["O", 0.733, 0.8605, 0.3646], ["O", 0.1125, 0.5476, 0.5679], ["O", 0.7576, 0.2589, 0.4196], ["O", 0.5065, 0.6964, 0.4119], ["O", 0.6955, 0.131, 0.4913], ["O", 0.7526, 0.0393, 0.4208], ["O", 0.7977, 0.3894, 0.738], ["O", 0.6497, 0.7669, 0.7105], ["Si", 0.4375, 0.1286, 0.5643], ["Si", 0.3279, 0.7763, 0.6369], ["O", 0.7243, 0.0845, 0.5752], ["Si", 0.3552, 0.1419, 0.3943], ["O", 0.4728, 0.9095, 0.6385], ["O", 0.9451, 0.2392, 0.4605], ["O", 0.0064, 0.4251, 0.7885], ["O", 0.3934, 0.1972, 0.3406], ["O", 0.4631, 0.9759, 0.7287], ["O", 0.6905, 0.0003, 0.6849], ["O", 0.6606, 0.403, 0.6662], ["O", 0.3885, 0.1784, 0.519], ["O", 0.1122, 0.579, 0.8549], ["O", 0.8752, 0.5275, 0.5549], ["P", 0.149, 0.5144, 0.8108], ["O", 0.0886, 0.3434, 0.342], ["H", 0.5327, 0.5614, 0.2205], ["H", 0.7886, 0.0821, 0.2041], ["H", 0.7441, 0.9551, 0.2343], ["H", 0.9643, 0.1332, 0.2437], ["H", 0.3114, 0.0737, 0.8176], ["H", 0.1899, 0.1598, 0.8525], ["H", 0.3807, 0.4487, 0.8312], ["H", 0.3418, 0.2474, 0.8542]]}, "structure_after_r2scan": {"lattice_angstrom": [[11.46, 0.0, 0.0], [-5.73, 9.924, 0.0], [0.0, 0.0, 28.373]], "sites_fractional": [["Mo", 0.1644, 0.6912, 0.052], ["Se", 0.8302, 0.357, 0.9932], ["Se", 0.8326, 0.3578, 0.11], ["Mo", 0.3314, 0.025, 0.0527], ["Se", 0.9976, 0.6913, 0.9936], ["Se", 0.998, 0.6902, 0.1109], ["Mo", 0.1643, 0.1907, 0.0524], ["Se", 0.8312, 0.857, 0.994], ["Se", 0.8311, 0.8573, 0.1111], ["Mo", 0.3319, 0.5245, 0.0521], ["Se", 0.9976, 0.1895, 0.9935], ["Se", 0.9976, 0.1915, 0.1108], ["Mo", 0.4978, 0.8567, 0.0526], ["Se", 0.1652, 0.5245, 0.9934], ["Se", 0.1639, 0.5237, 0.1103], ["Mo", 0.4979, 0.3572, 0.0524], ["Se", 0.1646, 0.0243, 0.9939], ["Se", 0.1644, 0.0244, 0.1112], ["Mo", 0.6644, 0.6904, 0.0525], ["Se", 0.3312, 0.3571, 0.9938], ["Se", 0.3312, 0.3577, 0.1109], ["Mo", 0.8312, 0.0239, 0.0524], ["Se", 0.4989, 0.6912, 0.9937], ["Se", 0.4976, 0.69, 0.1111], ["Mo", 0.6643, 0.1908, 0.0522], ["Se", 0.3327, 0.8598, 0.9943], ["Se", 0.3306, 0.8571, 0.111], ["Mo", 0.8315, 0.5241, 0.0521], ["Se", 0.4975, 0.1909, 0.9937], ["Se", 0.4986, 0.1914, 0.1112], ["Mo", 0.9981, 0.8575, 0.0526], ["Se", 0.6643, 0.524, 0.9938], ["Se", 0.6649, 0.5237, 0.111], ["Mo", 0.9976, 0.357, 0.0516], ["Se", 0.6641, 0.0235, 0.9938], ["Se", 0.6643, 0.0242, 0.1108], ["O", 0.4851, 0.5752, 0.2483], ["O", 0.1365, 0.9245, 0.5495], ["O", 0.5585, 0.5661, 0.65], ["Si", 0.7296, 0.8781, 0.6728], ["O", 0.2982, 0.7047, 0.691], ["Si", 0.4355, 0.3762, 0.7697], ["O", 0.2188, 0.8053, 0.6221], ["O", 0.6028, 0.3291, 0.4662], ["O", 0.7256, 0.2206, 0.207], ["P", 0.2189, 0.6868, 0.8963], ["O", 0.1317, 0.7736, 0.4784], ["O", 0.9859, 0.3142, 0.7077], ["O", 0.4994, 0.0275, 0.5461], ["O", 0.5898, 0.1496, 0.6678], ["O", 0.9412, 0.7626, 0.6994], ["O", 0.7084, 0.5719, 0.7281], ["Si", 0.7509, 0.2817, 0.2603], ["O", 0.019, 0.5086, 0.4834], ["Si", 0.4496, 0.2924, 0.4805], ["Si", 0.0563, 0.8443, 0.5037], ["P", 0.6258, 0.0149, 0.5349], ["Si", 0.4057, 0.5192, 0.5256], ["P", 0.2337, 0.4602, 0.3437], ["O", 0.8402, 0.5891, 0.337], ["Si", 0.6254, 0.6555, 0.6031], ["O", 0.2829, 0.2527, 0.7604], ["O", 0.2764, 0.439, 0.5602], ["Si", 0.5584, 0.0034, 0.6825], ["O", 0.985, 0.7334, 0.6032], ["O", 0.1002, 0.96, 0.6454], ["Si", 0.0499, 0.9524, 0.4091], ["Si", 0.6316, 0.6978, 0.3826], ["O", 0.1683, 0.4316, 0.6428], ["O", 0.8078, 0.3113, 0.6251], ["O", 0.2099, 0.8379, 0.7403], ["P", 0.8014, 0.1639, 0.4517], ["O", 0.2728, 0.4651, 0.3978], ["O", 0.7362, 0.6129, 0.5842], ["O", 0.2518, 0.5883, 0.3266], ["O", 0.3553, 0.5819, 0.4848], ["O", 0.3595, 0.2435, 0.4324], ["Si", 0.0677, 0.2868, 0.6658], ["O", 0.2272, 0.6537, 0.4265], ["O", 0.2802, 0.147, 0.863], ["P", 0.9976, 0.904, 0.6882], ["O", 0.3185, 0.091, 0.7084], ["O", 0.981, 0.0389, 0.3938], ["O", 0.2321, 0.638, 0.7796], ["O", 0.8497, 0.1108, 0.3389], ["O", 0.034, 0.9342, 0.4655], ["O", 0.9706, 0.813, 0.3794], ["Si", 0.1711, 0.9105, 0.6048], ["O", 0.7387, 0.6509, 0.4069], ["Si", 0.0869, 0.637, 0.4484], ["O", 0.4805, 0.112, 0.4132], ["O", 0.0233, 0.1858, 0.266], ["O", 0.0757, 0.0051, 0.7301], ["O", 0.693, 0.8116, 0.62], ["Si", 0.9622, 0.2343, 0.3073], ["O", 0.9586, 0.198, 0.6244], ["O", 0.5476, 0.3324, 0.7552], ["O", 0.6298, 0.3474, 0.3733], ["O", 0.2271, 0.4443, 0.8253], ["O", 0.4502, 0.4214, 0.5013], ["O", 0.8836, 0.3099, 0.2879], ["O", 0.5706, 0.2579, 0.5881], ["Si", 0.855, 0.2242, 0.594], ["O", 0.3583, 0.7234, 0.8852], ["Si", 0.341, 0.9909, 0.7451], ["O", 0.4486, 0.4141, 0.825], ["O", 0.5682, 0.6111, 0.3361], ["O", 0.3652, 0.0384, 0.7985], ["Si", 0.5934, 0.6002, 0.7063], ["O", 0.9034, 0.7279, 0.5203], ["Si", 0.9809, 0.4695, 0.5376], ["Si", 0.6565, 0.2806, 0.6359], ["O", 0.046, 0.5733, 0.7163], ["Si", 0.8308, 0.0071, 0.38], ["O", 0.537, 0.4, 0.2914], ["Si", 0.9575, 0.4214, 0.736], ["Si", 0.4788, 0.5016, 0.2973], ["O", 0.8929, 0.9506, 0.676], ["O", 0.7598, 0.3738, 0.2152], ["Si", 0.1944, 0.6927, 0.7312], ["Si", 0.2138, 0.1475, 0.7178], ["O", 0.7844, 0.0153, 0.2253], ["Si", 0.6849, 0.4208, 0.7244], ["O", 0.1583, 0.2203, 0.6812], ["Si", 0.3423, 0.6047, 0.4294], ["O", 0.9509, 0.6125, 0.4173], ["O", 0.6218, 0.2272, 0.2941], ["O", 0.2047, 0.0082, 0.3948], ["O", 0.5291, 0.623, 0.5584], ["O", 0.5985, 0.8814, 0.5219], ["O", 0.3236, 0.4115, 0.3179], ["O", 0.3243, 0.0506, 0.6026], ["Si", 0.2231, 0.5145, 0.5947], ["P", 0.8794, 0.652, 0.5685], ["O", 0.9156, 0.3106, 0.5466], ["O", 0.4578, 0.5017, 0.7356], ["P", 0.8708, 0.6579, 0.3823], ["O", 0.3443, 0.6643, 0.6056], ["Si", 0.6199, 0.259, 0.4191], ["Si", 0.5466, 0.2909, 0.324], ["O", 0.7312, 0.8521, 0.3668], ["O", 0.1112, 0.5421, 0.5705], ["O", 0.7561, 0.2491, 0.4212], ["O", 0.5034, 0.6866, 0.4127], ["O", 0.6964, 0.1252, 0.4939], ["O", 0.7499, 0.029, 0.424], ["O", 0.8024, 0.3873, 0.7393], ["O", 0.649, 0.7602, 0.7113], ["Si", 0.4422, 0.1266, 0.5651], ["Si", 0.3315, 0.7708, 0.6389], ["O", 0.7246, 0.0806, 0.578], ["Si", 0.3552, 0.133, 0.3947], ["O", 0.4774, 0.9029, 0.6397], ["O", 0.9445, 0.2316, 0.4618], ["O", 0.0118, 0.4243, 0.7902], ["O", 0.3938, 0.1824, 0.3405], ["O", 0.4692, 0.9737, 0.7294], ["O", 0.6958, 0.9956, 0.6855], ["O", 0.662, 0.3972, 0.6678], ["O", 0.3921, 0.1732, 0.5193], ["O", 0.1159, 0.5746, 0.8575], ["O", 0.8724, 0.5165, 0.555], ["P", 0.1541, 0.5142, 0.8132], ["O", 0.0877, 0.3358, 0.3413], ["H", 0.4821, 0.5314, 0.2192], ["H", 0.7573, 0.0473, 0.1982], ["H", 0.7267, 0.9188, 0.2252], ["H", 0.9546, 0.1189, 0.2451], ["H", 0.3201, 0.0712, 0.8199], ["H", 0.1957, 0.1446, 0.8583], ["H", 0.386, 0.4457, 0.8333], ["H", 0.3473, 0.2413, 0.858]]}, "definitions": "The barrier for holes is the channel's valence edge less the insulator's, and that for electrons is the insulator's conduction edge less the channel's. By our own rule, the glass's valence edge passes over one filled level for every 20 anions, which in oxides usually puts it 0.2 to 0.7 eV under the highest, and with nitrogen can put it further. Its conduction edge passes over up to as many empty levels that are spread over fewer than ten atoms.", "run_times": ["r²SCAN and HSE06 on the channel in our DFT code, 2 runs (3 to 12 atoms): 10 to 58 s each on 16 vCPUs (AMD EPYC).", "melt, quench and vibrations of the glass with PET-MAD, 6 runs (124 atoms): 1,257 to 6,115 s each on 4 vCPUs (AMD EPYC, Intel Xeon).", "r²SCAN relaxation of the glass in our DFT code, 6 runs (124 atoms): 129 to 330 s each on 16 vCPUs (AMD EPYC, Intel Xeon).", "levels of the glass in our DFT code, once with HSE06 and twice with dielectric-dependent PBE0, 6 runs (124 atoms): 301 to 378 s each on 16 vCPUs (AMD EPYC).", "melt and quench of the film with PET-MAD, 16 runs (136 atoms): 2,021 to 2,510 s each on 4 vCPUs (AMD EPYC).", "relaxation of the sheet on the film with PET-MAD and D3, 16 runs (172 atoms): 573 to 1,009 s each on 4 vCPUs (AMD EPYC).", "r²SCAN+rVV10 relaxation of the stack in our DFT code, 16 runs (172 atoms): 79 to 192 s each on 16 vCPUs (AMD EPYC, Intel Xeon)."]}